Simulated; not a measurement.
{"material": "amorphous SiO₂/largely crystalline HfO₂ with an oxide layer of Tb", "family": "dipole layers between amorphous silica and largely crystalline hafnia", "design": {"dopant": "Tb", "codopant": null, "share": 50}, "added_cations_1e14_per_cm2": {"Tb": 7.26}, "method": "Learned potentials made this structure. NEP89 quenched the two films, and PET-MAD relaxed them, and then, with every mass set to 25 u, melted the middle of the stack at 5000 K, held it at 3200 K for 4.5 ps, cooled it to 1400 K in 9 ps and then to 100 K, and relaxed it. r²SCAN in our DFT code at 500 eV (PAW, Γ point, dipole correction) then relaxed it for up to 12 steps, towards 0.12 eV/Å. Atoms tagged 0 stayed where the potentials put them, and those tagged 2 moved as one body. The undoped stacks' and crystalline oxides' values were calculated beforehand in our DFT code, with the same PAW files. A threshold shift is the vacuum step of a blank, which is the same stack with a layer of HfO₂, less this stack's. The learned potential is poor for open 4f shells, so it melted Y in place of Tb, and only the DFT relaxation tells the two apart. There Tb is trivalent, with its 4f electrons held in the core, so their levels are left out of the gap.", "check_against_measurements": "This method missed its check: for six elements, differences between mean shifts were 0.32 V off, where 0.25 was allowed and predicting no change gives 0.44. That supports a large change's direction, and not its size. The other quantities are unchecked. No measured shift was compared for Tb.", "limits": "There is no silicon channel, gate metal or fixed charge, and the layer was put at the interface by hand. The potentials have no explicit long-range electrostatics. PET-MAD's energies favour large dipoles more than r²SCAN's do, so it probably exaggerates differences between layers. The slab's free faces can set its gap. The melt's height is fixed by an assumed volume for each oxide, which the added thickness mostly repeats.", "note": "This is one small glass. Its step scatters from glass to glass by 0.6 to 1.2 V, depending on the layer, so only the mean of many is a prediction. A state's shares are as our DFT code divides it among the atoms, and another division would give other shares.", "caution": "Some of these results are doubtful; see the notes after them.", "zero_of_the_shifts": "The blank only adds HfO₂ to HfO₂, which should shift nothing, yet its vacuum step lies 0.26 ± 0.05 V from that of the stack with no layer, for an unknown cause. So the zero of these shifts is unsure by about that much, and those from the blank were mostly more negative than the measured ones.", "threshold_shift_of_all_cells_V": {"mean": -0.387, "standard_error": 0.08, "cells": 128, "mean_from_the_stack_with_no_layer": -0.123}, "r2SCAN": {"vacuum_step_hafnia_less_silica_eV": -1.446, "slab_gap_eV": 3.981, "highest_filled_state_shares": {"O": 0.94, "Si": 0.01, "Hf": 0.0, "Tb": 0.05}, "lowest_empty_state_shares": {"O": 0.38, "Si": 0.0, "Hf": 0.62, "Tb": 0.0}, "threshold_shift_V": -0.146, "largest_force_left_eV_per_angstrom": 0.1, "dopants": {"Tb": {"effective_coordination_number": 5.11, "oxygen_bond_angstrom": 2.259, "share_of_its_oxygens_on_Si": 0.38, "share_of_its_oxygens_on_Hf": 0.58}}, "Si_O_Si_bridges": 43, "oxygens_on_one_Si": 10, "O_O_bonds": 0}, "structure_from_the_learned_potentials": {"cell_angstrom": [10.5, 10.5, 29.0], "elements": "O O O Si O Si O Si O O O Si Si O Si O Si O O Si O O O Si Si O O O Si Si O Si O Si O Si O Si O Si O O Si O Si O O O O Si O O O O O O O O O O Si O Si O Si O O O O O Si O O O O O Hf O Hf Hf Hf Hf O O O O Hf O O Hf O O Hf O O Hf O O Hf O O O Hf O O O O Hf O Hf Hf O O O Hf O Hf O Hf O Hf O O Hf O O O O O O O O O O Hf Hf O Hf O Hf O O Hf O O Tb O O O Tb O Tb O Tb O O O Tb Tb O O O Tb Tb", "tags": "00010110010111000001011011011100011010101001101101001010110000110101000111112111221121212222221222112111212122122211121211122221211211212212211211111111111111111111", "positions_angstrom": [[5.747, 2.725, 7.674], [1.735, 3.892, 5.706], [0.318, 4.396, 7.852], [6.349, 2.933, 9.193], [6.294, 5.914, 7.534], [4.591, 3.73, 11.74], [1.145, 3.845, 10.255], [0.259, 4.372, 6.225], [9.318, 0.576, 5.444], [1.685, 8.113, 13.044], [5.131, 6.697, 5.438], [9.127, 7.066, 14.244], [0.452, 5.004, 9.364], [3.093, 3.073, 11.737], [8.843, 1.992, 6.104], [10.344, 5.91, 5.821], [7.461, 5.685, 8.636], [9.013, 8.357, 6.084], [1.593, 8.544, 7.808], [7.276, 0.536, 11.052], [6.5, 4.325, 5.483], [5.417, 8.696, 9.979], [8.657, 8.455, 14.757], [5.953, 2.95, 6.085], [1.535, 7.884, 9.323], [5.233, 3.479, 10.234], [3.918, 0.04, 8.671], [9.653, 5.472, 10.218], [0.423, 8.449, 12.119], [4.15, 8.928, 9.027], [9.634, 3.344, 5.614], [9.035, 6.769, 6.286], [1.346, 0.962, 8.476], [1.494, 3.412, 11.787], [6.699, 1.312, 14.371], [6.416, 5.857, 5.905], [0.46, 8.3, 10.481], [2.049, 9.017, 6.325], [6.978, 1.545, 9.801], [10.226, 0.905, 8.507], [7.256, 6.704, 9.906], [4.352, 7.884, 7.777], [3.193, 3.701, 6.434], [1.447, 6.289, 9.162], [6.738, 8.153, 10.682], [0.735, 9.336, 5.468], [2.932, 8.406, 9.952], [10.164, 6.349, 15.22], [9.304, 1.963, 7.673], [5.48, 1.216, 13.287], [8.743, 6.346, 7.858], [9.842, 10.011, 7.78], [1.192, 4.487, 12.922], [4.4, 3.028, 5.52], [8.452, 1.126, 12.052], [3.531, 5.275, 6.915], [6.822, 7.405, 12.096], [4.762, 5.202, 12.307], [7.236, 1.981, 5.769], [2.794, 10.474, 6.433], [9.833, 9.723, 6.18], [7.792, 6.409, 5.33], [10.036, 0.912, 11.656], [10.474, 10.006, 12.344], [3.943, 6.858, 6.541], [9.878, 0.88, 10.055], [7.516, 4.09, 8.953], [9.76, 7.31, 12.643], [2.828, 7.73, 5.727], [3.059, 2.506, 7.556], [2.815, 0.906, 7.785], [5.936, 0.366, 11.972], [9.057, 0.636, 19.352], [2.606, 9.834, 16.112], [9.333, 3.249, 15.412], [0.862, 0.234, 18.35], [0.563, 5.773, 23.239], [5.686, 10.407, 16.729], [9.45, 9.551, 18.19], [0.339, 1.833, 19.54], [2.314, 8.438, 22.134], [7.562, 5.774, 23.239], [9.473, 5.81, 19.091], [9.172, 0.09, 16.519], [7.564, 7.026, 21.656], [6.063, 0.613, 19.5], [9.312, 8.437, 22.137], [5.815, 3.064, 20.089], [7.561, 4.302, 21.852], [5.809, 3.186, 22.141], [0.562, 9.552, 21.852], [9.311, 4.626, 23.666], [7.564, 0.522, 23.245], [7.56, 1.776, 21.664], [5.928, 5.716, 19.368], [0.562, 0.521, 23.246], [5.817, 9.874, 23.667], [2.312, 4.624, 23.669], [2.437, 3.976, 17.8], [3.688, 0.148, 18.585], [7.565, 9.555, 21.848], [5.808, 8.138, 20.015], [7.631, 6.891, 19.276], [0.578, 2.052, 12.129], [5.807, 1.818, 23.618], [9.342, 8.242, 19.982], [2.31, 7.066, 23.607], [0.586, 6.876, 19.577], [5.812, 7.069, 23.609], [4.061, 5.774, 23.237], [6.009, 4.574, 17.474], [4.059, 4.301, 21.849], [9.31, 9.873, 23.67], [9.314, 1.816, 23.618], [2.295, 9.236, 18.021], [9.286, 3.034, 20.109], [5.605, 9.47, 18.46], [2.31, 1.814, 23.62], [8.34, 5.856, 11.686], [5.81, 4.628, 23.663], [4.299, 1.816, 19.558], [7.429, 3.179, 17.856], [7.539, 8.664, 18.052], [2.31, 3.184, 22.144], [0.562, 7.025, 21.654], [4.062, 7.026, 21.654], [2.315, 9.872, 23.665], [7.829, 4.098, 12.073], [9.315, 7.067, 23.611], [5.599, 8.56, 14.419], [2.292, 8.223, 19.953], [0.562, 1.774, 21.662], [4.408, 2.781, 17.792], [4.04, 5.282, 17.758], [9.31, 3.186, 22.143], [4.065, 6.607, 19.406], [4.059, 1.775, 21.662], [5.815, 8.438, 22.135], [4.067, 8.083, 18.007], [4.064, 0.521, 23.245], [4.067, 9.554, 21.851], [2.16, 5.589, 19.41], [7.562, 2.086, 19.505], [0.562, 4.301, 21.852], [0.265, 3.03, 17.947], [1.677, 5.775, 14.546], [2.339, 2.68, 19.754], [6.072, 4.553, 15.451], [2.238, 2.502, 16.287], [9.537, 4.866, 16.983], [4.158, 0.638, 14.003], [7.546, 3.459, 14.13], [1.336, 5.108, 16.656], [3.458, 8.885, 14.277], [5.402, 2.779, 12.834], [0.526, 8.136, 17.916], [7.686, 9.493, 10.619], [0.152, 1.735, 16.146], [7.197, 9.836, 15.308], [3.554, 6.757, 14.655], [7.528, 5.951, 17.416], [8.014, 5.926, 13.854], [5.61, 6.388, 13.976], [3.949, 1.178, 16.206]]}, "structure_after_r2SCAN": {"cell_angstrom": [10.5, 10.5, 29.0], "elements": "O O O Si O Si O Si O O O Si Si O Si O Si O O Si O O O Si Si O O O Si Si O Si O Si O Si O Si O Si O O Si O Si O O O O Si O O O O O O O O O O Si O Si O Si O O O O O Si O O O O O Hf O Hf Hf Hf Hf O O O O Hf O O Hf O O Hf O O Hf O O Hf O O O Hf O O O O Hf O Hf Hf O O O Hf O Hf O Hf O Hf O O Hf O O O O O O O O O O Hf Hf O Hf O Hf O O Hf O O Tb O O O Tb O Tb O Tb O O O Tb Tb O O O Tb Tb", "tags": "00010110010111000001011011011100011010101001101101001010110000110101000111112111221121212222221222112111212122122211121211122221211211212212211211111111111111111111", "positions_angstrom": [[5.747, 2.725, 7.674], [1.735, 3.892, 5.706], [0.318, 4.396, 7.852], [6.333, 2.966, 9.183], [6.294, 5.914, 7.534], [4.55, 3.877, 11.649], [1.092, 3.834, 10.225], [0.259, 4.372, 6.225], [9.318, 0.576, 5.444], [1.665, 8.139, 12.983], [5.131, 6.697, 5.438], [9.074, 7.243, 14.107], [0.44, 5.021, 9.348], [3.068, 3.189, 11.71], [8.843, 1.992, 6.104], [10.344, 5.91, 5.821], [7.461, 5.685, 8.636], [9.013, 8.357, 6.084], [1.593, 8.544, 7.808], [7.315, 0.592, 11.014], [6.5, 4.325, 5.483], [5.452, 8.767, 9.922], [8.602, 8.67, 14.48], [5.953, 2.95, 6.085], [1.558, 7.884, 9.311], [5.187, 3.559, 10.154], [3.918, 0.04, 8.671], [9.635, 5.515, 10.166], [0.42, 8.511, 12.047], [4.154, 8.937, 9.01], [9.634, 3.344, 5.614], [9.035, 6.769, 6.286], [1.346, 0.962, 8.476], [1.467, 3.485, 11.764], [6.632, 1.513, 14.278], [6.416, 5.857, 5.905], [0.47, 8.364, 10.419], [2.049, 9.017, 6.325], [6.996, 1.598, 9.777], [10.226, 0.905, 8.507], [7.25, 6.755, 9.863], [4.352, 7.884, 7.777], [3.193, 3.701, 6.434], [1.461, 6.289, 9.175], [6.765, 8.226, 10.619], [0.735, 9.336, 5.468], [2.961, 8.387, 9.948], [10.118, 6.609, 15.116], [9.304, 1.963, 7.673], [5.468, 1.385, 13.143], [8.743, 6.346, 7.858], [9.842, 10.011, 7.78], [1.127, 4.607, 12.836], [4.4, 3.028, 5.52], [8.474, 1.165, 12.043], [3.531, 5.275, 6.915], [6.814, 7.506, 12.038], [4.697, 5.366, 12.17], [7.236, 1.981, 5.769], [2.794, 10.474, 6.433], [9.833, 9.723, 6.18], [7.792, 6.409, 5.33], [10.058, 0.975, 11.65], [10.522, 10.068, 12.301], [3.943, 6.858, 6.541], [9.888, 0.934, 10.053], [7.516, 4.09, 8.953], [9.748, 7.391, 12.524], [2.828, 7.73, 5.727], [3.059, 2.506, 7.556], [2.815, 0.906, 7.785], [5.959, 0.46, 11.902], [9.068, 1.064, 19.081], [2.574, 10.256, 15.909], [9.346, 3.534, 15.242], [0.866, 0.649, 18.112], [0.584, 6.221, 22.988], [5.604, 10.737, 16.512], [9.478, 9.952, 17.958], [0.352, 2.244, 19.303], [2.335, 8.885, 21.884], [7.583, 6.222, 22.988], [9.458, 6.235, 18.906], [9.215, 0.391, 16.243], [7.584, 7.474, 21.405], [6.075, 1.051, 19.254], [9.333, 8.885, 21.886], [5.84, 3.517, 19.817], [7.581, 4.75, 21.601], [5.83, 3.634, 21.89], [0.582, 10.0, 21.601], [9.332, 5.074, 23.416], [7.584, 0.969, 22.994], [7.581, 2.223, 21.413], [5.933, 6.154, 19.174], [0.583, 0.968, 22.995], [5.838, 10.322, 23.416], [2.333, 5.072, 23.418], [2.444, 4.373, 17.582], [3.676, 0.562, 18.401], [7.586, 10.003, 21.597], [5.836, 8.565, 19.781], [7.627, 7.322, 19.026], [0.589, 2.111, 12.158], [5.828, 2.266, 23.367], [9.348, 8.682, 19.73], [2.331, 7.514, 23.356], [0.591, 7.285, 19.332], [5.833, 7.517, 23.358], [4.082, 6.221, 22.986], [5.992, 4.929, 17.352], [4.08, 4.748, 21.598], [9.331, 10.32, 23.419], [9.334, 2.264, 23.367], [2.298, 9.652, 17.813], [9.311, 3.46, 19.854], [5.574, 9.894, 18.262], [2.33, 2.262, 23.369], [8.323, 5.929, 11.625], [5.83, 5.076, 23.412], [4.321, 2.244, 19.316], [7.499, 3.571, 17.617], [7.533, 9.097, 17.772], [2.331, 3.631, 21.893], [0.583, 7.473, 21.403], [4.083, 7.474, 21.403], [2.335, 10.319, 23.414], [7.799, 4.186, 12.002], [9.335, 7.515, 23.36], [5.571, 8.784, 14.308], [2.292, 8.657, 19.724], [0.583, 2.221, 21.411], [4.455, 3.168, 17.546], [4.043, 5.672, 17.589], [9.331, 3.633, 21.892], [4.056, 7.024, 19.193], [4.08, 2.222, 21.411], [5.836, 8.885, 21.884], [4.057, 8.488, 17.784], [4.085, 0.969, 22.994], [4.088, 10.001, 21.6], [2.168, 6.02, 19.229], [7.59, 2.494, 19.277], [0.583, 4.748, 21.601], [0.297, 3.391, 17.701], [1.638, 6.052, 14.361], [2.357, 3.108, 19.506], [5.998, 4.816, 15.336], [2.272, 2.971, 16.025], [9.504, 5.163, 16.827], [4.097, 0.86, 13.784], [7.485, 3.653, 14.092], [1.318, 5.542, 16.544], [3.44, 9.124, 14.179], [5.41, 2.946, 12.705], [0.545, 8.548, 17.68], [7.724, 9.557, 10.558], [0.218, 2.052, 15.9], [7.201, 10.048, 15.217], [3.543, 6.986, 14.592], [7.502, 6.336, 17.206], [7.999, 6.057, 13.772], [5.558, 6.588, 13.865], [3.959, 1.576, 15.94]]}, "notes_on_the_results": {"known_limit": "Where our DFT code holds a lanthanide's 4f shell in the core, it uses pslibrary's PAW files with an added f projector. That projector was set by agreement with VASP, so a repeat in VASP isn't wholly independent. "}, "run_times": ["melt and quench of 2 cells with the learned potential PET-MAD, 64 runs (164 atoms): 2,140 to 5,360 s each on 4 vCPUs (AMD EPYC, Intel Xeon).", "r²SCAN relaxation in our DFT code, 128 runs (164 atoms): 125 to 1,209 s each on 16 vCPUs (AMD EPYC, Intel Xeon).", "HSE06 single point in our DFT code, 4 runs (164 atoms): 485 to 1,834 s each on 16 vCPUs (AMD EPYC, Intel Xeon)."]}